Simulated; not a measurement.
{"material": "amorphous SiO₂/largely crystalline HfO₂ with an oxide layer of 75% V and 25% Tc", "family": "dipole layers between amorphous silica and largely crystalline hafnia", "design": {"dopant": "Tc", "codopant": "V", "share": 75}, "added_cations_1e14_per_cm2": {"Tc": 1.81, "V": 5.44}, "method": "Learned potentials made this structure. NEP89 quenched the two films, and PET-MAD relaxed them, and then, with every mass set to 25 u, melted the middle of the stack at 5000 K, held it at 3200 K for 4.5 ps, cooled it to 1400 K in 9 ps and then to 100 K, and relaxed it. r²SCAN at 500 eV (PAW, Γ point, dipole correction) then relaxed it for up to 12 steps, towards 0.12 eV/Å. Atoms tagged 0 stayed where the potentials put them, and those tagged 2 moved as one body. The undoped stacks' and crystalline oxides' values were calculated beforehand in the DFT code, with the same PAW files. A threshold shift is the vacuum step of a blank, which is the same stack with a layer of HfO₂, less this stack's. In trials with Tc alone, no chain of bonds joined the silica to the hafnia in 8 of 11 cells. The shift of such a cell is that of two separate faces with the oxide between them, and not of a bonded gate stack.", "check_against_measurements": "This method missed its check: for six elements, differences between mean shifts were 0.32 V off, where 0.25 was allowed and predicting no change gives 0.44. That supports a large change's direction, and not its size. The other quantities are unchecked. No measured shift was compared for Tc. No measured shift was compared for V.", "limits": "There is no silicon channel, gate metal or fixed charge, and the layer was put at the interface by hand. The potentials have no explicit long-range electrostatics. PET-MAD's energies favour large dipoles more than r²SCAN's do, so it probably exaggerates differences between layers. The slab's free faces can set its gap. The melt's height is fixed by an assumed volume for each oxide, which the added thickness mostly repeats.", "note": "This is one small glass. Its step scatters from glass to glass by 0.6 to 1.2 V, depending on the layer, so only the mean of many is a prediction. A state's shares are as the DFT code divides it among the atoms, and another division would give other shares.", "zero_of_the_shifts": "The blank only adds HfO₂ to HfO₂, which should shift nothing, yet its vacuum step lies 0.26 ± 0.05 V from that of the stack with no layer, for an unknown cause. So the zero of these shifts is unsure by about that much, and those from the blank were mostly more negative than the measured ones. This layer's mean shift is negative from the blank and positive from the stack with no layer, so the calculation doesn't show which way it moves a threshold.", "r2SCAN": {"vacuum_step_hafnia_less_silica_eV": -1.188, "slab_gap_eV": 1.576, "highest_filled_state_shares": {"Si": 0.0, "O": 0.95, "Hf": 0.05, "Tc": 0.0, "V": 0.0}, "lowest_empty_state_shares": {"Si": 0.0, "O": 0.45, "Hf": 0.02, "Tc": 0.45, "V": 0.08}, "threshold_shift_V": -0.833, "largest_force_left_eV_per_angstrom": 0.113, "dopants": {"Tc": {"effective_coordination_number": 4.08, "oxygen_bond_angstrom": 1.755, "share_of_its_oxygens_on_Si": 0.0, "share_of_its_oxygens_on_Hf": 0.6}, "V": {"effective_coordination_number": 3.71, "oxygen_bond_angstrom": 1.719, "share_of_its_oxygens_on_Si": 0.18, "share_of_its_oxygens_on_Hf": 0.45}}, "Si_O_Si_bridges": 46, "oxygens_on_one_Si": 4, "O_O_bonds": 0}, "structure_from_the_learned_potentials": {"cell_angstrom": [10.5, 10.5, 30.0], "elements": "Si O O Si O O Si O O O O O O O O O O O Si Si O Si O O O O Si Si O O Si O O Si Si O Si O Si Si O O O O Si Si O O O O O O O Si Si O O O Si Si Si O O Si O O O Si O O O Si O Hf Hf O Hf O O O Hf O O Hf O O O O O O Hf Hf Hf O O O O Hf O Hf Hf O O Hf Hf O O Hf O Hf Hf O Hf O Hf O Hf O O O O O Hf O O Hf O O O Hf O O O O O O O O O O O Hf O Hf O O Tc O O O O V O O O Tc O V O O O V V O O O O O O V O V O O", "tags": "110110010111001001101111011001000100010100000111100100100011011010001010111222122112212221121211222211121221122221121111221122121121211221221112111111111111111111111111111111", "positions_angstrom": [[4.131, 9.747, 11.217], [3.558, 6.703, 9.516], [6.627, 9.704, 5.144], [9.455, 1.195, 10.66], [8.09, 6.24, 11.833], [6.718, 4.893, 7.338], [4.509, 2.993, 8.052], [5.887, 2.915, 8.892], [7.6, 8.615, 7.436], [7.748, 7.673, 18.012], [5.481, 5.877, 11.258], [6.97, 9.714, 9.788], [5.556, 5.339, 5.001], [1.045, 4.351, 5.662], [4.045, 9.796, 9.603], [8.348, 3.036, 8.002], [1.243, 9.675, 5.275], [7.498, 4.659, 9.934], [1.598, 4.995, 11.757], [0.204, 8.68, 6.052], [4.252, 8.184, 11.611], [6.961, 10.32, 11.299], [2.784, 10.411, 11.853], [2.933, 5.881, 11.886], [4.457, 6.346, 7.121], [7.953, 1.122, 11.251], [4.07, 6.668, 11.06], [7.862, 9.688, 6.221], [9.864, 2.401, 5.965], [1.642, 4.078, 10.427], [4.021, 10.445, 8.161], [7.293, 3.114, 5.553], [2.915, 6.08, 5.028], [0.95, 2.86, 9.621], [3.371, 5.82, 8.184], [4.822, 3.277, 6.472], [7.117, 3.914, 8.582], [9.633, 0.281, 9.298], [1.555, 5.878, 5.918], [6.993, 5.996, 10.685], [3.652, 4.265, 8.601], [3.831, 10.454, 5.041], [1.917, 5.953, 7.499], [3.85, 1.557, 8.25], [6.113, 4.17, 6.0], [1.461, 0.215, 10.977], [6.88, 7.131, 9.538], [0.266, 5.91, 11.626], [5.41, 0.138, 11.668], [1.891, 1.73, 5.894], [5.171, 9.845, 7.179], [1.751, 1.481, 9.979], [8.015, 0.734, 6.71], [0.844, 2.901, 6.398], [9.517, 6.252, 12.589], [9.223, 9.119, 5.543], [2.683, 10.059, 7.326], [0.941, 3.118, 8.012], [10.349, 9.31, 9.148], [7.65, 8.446, 9.049], [2.395, 0.167, 5.839], [9.411, 6.667, 16.076], [7.478, 9.237, 12.363], [8.362, 2.306, 6.531], [1.141, 9.353, 10.119], [4.749, 7.971, 5.122], [0.517, 7.113, 5.66], [4.431, 6.442, 5.507], [9.192, 8.254, 9.56], [0.293, 8.938, 7.659], [9.944, 2.686, 10.247], [5.069, 9.499, 5.58], [3.761, 0.972, 14.708], [5.899, 3.946, 17.923], [8.847, 7.653, 19.643], [3.635, 9.114, 23.179], [4.752, 7.366, 23.468], [6.117, 0.363, 24.941], [7.024, 3.547, 20.06], [3.633, 5.62, 23.18], [4.75, 0.365, 23.466], [7.86, 4.781, 17.597], [3.237, 9.841, 17.021], [7.416, 9.108, 24.569], [3.635, 2.117, 23.178], [2.195, 7.158, 21.131], [8.885, 5.612, 23.18], [6.161, 2.109, 22.982], [8.56, 0.359, 24.991], [7.318, 7.546, 20.988], [7.388, 6.563, 16.474], [2.167, 9.113, 24.573], [1.052, 5.405, 20.8], [3.311, 3.867, 24.992], [10.207, 7.395, 21.289], [10.03, 3.908, 21.311], [8.56, 3.857, 24.99], [4.75, 3.868, 23.466], [8.564, 7.361, 24.997], [7.412, 2.108, 24.567], [3.64, 7.106, 19.696], [3.532, 7.32, 17.597], [10.423, 2.828, 14.98], [2.164, 2.115, 24.568], [2.58, 3.412, 18.869], [0.868, 3.865, 24.942], [8.886, 9.108, 23.179], [1.069, 8.926, 20.908], [2.491, 5.483, 19.309], [10.004, 7.36, 23.471], [10.0, 3.86, 23.467], [0.915, 9.104, 22.989], [7.415, 5.61, 24.569], [2.09, 1.604, 19.624], [6.199, 9.242, 20.785], [3.316, 7.367, 24.999], [5.536, 2.25, 20.775], [8.531, 10.348, 17.51], [5.406, 5.66, 19.142], [4.92, 7.356, 21.281], [6.163, 9.107, 22.985], [6.123, 7.361, 24.942], [6.457, 5.604, 20.86], [2.122, 3.725, 20.997], [6.118, 3.864, 24.94], [2.164, 5.616, 24.572], [6.405, 0.709, 19.5], [0.911, 2.109, 22.984], [0.989, 5.093, 16.053], [0.676, 2.149, 20.819], [6.162, 5.61, 22.984], [5.198, 8.684, 19.036], [0.912, 5.609, 22.986], [4.572, 2.799, 19.109], [7.583, 2.333, 17.983], [3.31, 0.366, 24.991], [8.884, 2.108, 23.176], [8.395, 5.626, 20.087], [0.873, 7.36, 24.947], [0.869, 0.365, 24.942], [8.109, 9.691, 20.064], [8.913, 3.946, 19.135], [2.535, 9.036, 19.458], [10.0, 0.359, 23.467], [3.426, 6.072, 15.077], [1.496, 4.125, 13.149], [4.071, 1.115, 16.331], [9.533, 5.099, 13.78], [0.16, 0.244, 21.38], [5.531, 7.704, 16.338], [9.332, 1.724, 19.686], [1.458, 9.333, 17.92], [4.962, 0.338, 21.4], [8.665, 9.671, 14.864], [1.089, 8.015, 16.753], [8.093, 0.777, 18.796], [10.358, 6.241, 18.566], [4.165, 5.981, 16.458], [0.865, 0.204, 17.455], [3.743, 4.484, 17.301], [0.062, 0.602, 11.735], [8.278, 8.559, 13.814], [0.3, 6.469, 16.918], [2.771, 2.001, 17.042], [0.071, 8.873, 19.114], [0.454, 3.674, 18.962], [5.494, 10.364, 16.847], [4.997, 4.041, 21.45], [5.834, 5.215, 16.249], [4.786, 8.843, 17.36], [7.379, 7.311, 14.575], [0.393, 4.254, 14.533], [5.281, 2.374, 16.488], [9.754, 7.715, 13.233]]}, "structure_after_r2SCAN": {"cell_angstrom": [10.5, 10.5, 30.0], "elements": "Si O O Si O O Si O O O O O O O O O O O Si Si O Si O O O O Si Si O O Si O O Si Si O Si O Si Si O O O O Si Si O O O O O O O Si Si O O O Si Si Si O O Si O O O Si O O O Si O Hf Hf O Hf O O O Hf O O Hf O O O O O O Hf Hf Hf O O O O Hf O Hf Hf O O Hf Hf O O Hf O Hf Hf O Hf O Hf O Hf O O O O O Hf O O Hf O O O Hf O O O O O O O O O O O Hf O Hf O O Tc O O O O V O O O Tc O V O O O V V O O O O O O V O V O O", "tags": "110110010111001001101111011001000100010100000111100100100011011010001010111222122112212221121211222211121221122221121111221122121121211221221112111111111111111111111111111111", "positions_angstrom": [[4.102, 9.749, 11.21], [3.509, 6.717, 9.512], [6.627, 9.704, 5.144], [9.427, 1.23, 10.615], [7.959, 6.322, 11.835], [6.718, 4.893, 7.338], [4.509, 2.993, 8.052], [5.887, 2.919, 8.894], [7.6, 8.615, 7.436], [7.042, 7.989, 17.763], [5.392, 5.857, 11.228], [6.926, 9.775, 9.714], [5.556, 5.339, 5.001], [1.045, 4.351, 5.662], [4.032, 9.79, 9.6], [8.348, 3.036, 8.002], [1.243, 9.675, 5.275], [7.469, 4.7, 9.924], [1.494, 5.048, 11.773], [0.204, 8.68, 6.052], [4.218, 8.188, 11.616], [6.936, 10.4, 11.21], [2.749, 10.407, 11.831], [2.831, 5.934, 11.89], [4.457, 6.346, 7.121], [7.903, 1.214, 11.156], [3.994, 6.679, 11.058], [7.862, 9.688, 6.221], [9.864, 2.401, 5.965], [1.596, 4.11, 10.458], [4.021, 10.445, 8.161], [7.293, 3.114, 5.553], [2.915, 6.08, 5.028], [0.94, 2.888, 9.621], [3.371, 5.82, 8.184], [4.822, 3.277, 6.472], [7.117, 3.914, 8.582], [9.617, 0.3, 9.266], [1.555, 5.878, 5.918], [6.901, 6.019, 10.661], [3.652, 4.265, 8.601], [3.831, 10.454, 5.041], [1.917, 5.953, 7.499], [3.85, 1.557, 8.25], [6.113, 4.17, 6.0], [1.426, 0.23, 10.962], [6.804, 7.18, 9.544], [0.144, 5.944, 11.611], [5.393, 0.136, 11.658], [1.891, 1.73, 5.894], [5.171, 9.845, 7.179], [1.736, 1.508, 9.991], [8.015, 0.734, 6.71], [0.844, 2.901, 6.398], [9.386, 6.26, 12.576], [9.223, 9.119, 5.543], [2.683, 10.059, 7.326], [0.941, 3.118, 8.012], [10.318, 9.319, 9.134], [7.612, 8.471, 9.043], [2.395, 0.167, 5.839], [8.742, 6.473, 16.061], [7.579, 9.336, 12.223], [8.362, 2.306, 6.531], [1.104, 9.366, 10.114], [4.749, 7.971, 5.122], [0.517, 7.113, 5.66], [4.431, 6.442, 5.507], [9.149, 8.282, 9.569], [0.293, 8.938, 7.659], [9.928, 2.716, 10.224], [5.069, 9.499, 5.58], [2.812, 1.35, 14.497], [5.048, 4.305, 17.725], [7.992, 8.061, 19.482], [2.756, 9.58, 22.95], [3.873, 7.832, 23.239], [5.238, 0.829, 24.711], [6.156, 3.916, 19.735], [2.754, 6.085, 22.95], [3.871, 0.83, 23.236], [7.029, 5.042, 17.461], [2.416, 10.165, 16.731], [6.536, 9.574, 24.339], [2.756, 2.583, 22.948], [1.37, 7.618, 20.871], [8.006, 6.078, 22.95], [5.282, 2.575, 22.752], [7.681, 0.824, 24.761], [6.439, 8.048, 20.789], [6.688, 6.85, 16.282], [1.288, 9.579, 24.343], [0.232, 5.919, 20.581], [2.432, 4.332, 24.762], [9.362, 7.87, 21.093], [9.172, 4.395, 21.034], [7.68, 4.323, 24.76], [3.87, 4.333, 23.236], [7.685, 7.826, 24.767], [6.533, 2.574, 24.337], [2.804, 7.528, 19.409], [2.736, 7.732, 17.299], [10.263, 2.86, 14.927], [1.285, 2.581, 24.338], [1.702, 3.824, 18.627], [-0.011, 4.331, 24.712], [8.007, 9.574, 22.95], [0.237, 9.396, 20.672], [1.583, 5.949, 18.978], [9.125, 7.826, 23.242], [9.121, 4.326, 23.237], [0.036, 9.569, 22.759], [6.536, 6.075, 24.339], [1.314, 2.018, 19.499], [5.303, 9.717, 20.549], [2.437, 7.833, 24.769], [4.672, 2.672, 20.551], [7.827, 10.729, 17.299], [4.527, 6.104, 18.899], [4.041, 7.793, 21.025], [5.284, 9.572, 22.755], [5.244, 7.826, 24.713], [5.516, 6.092, 20.652], [1.26, 4.215, 20.721], [5.239, 4.329, 24.711], [1.285, 6.081, 24.342], [5.54, 1.102, 19.397], [0.032, 2.574, 22.754], [0.479, 5.246, 16.124], [-0.17, 2.574, 20.561], [5.283, 6.076, 22.754], [4.38, 9.093, 18.763], [0.033, 6.075, 22.757], [3.708, 3.198, 18.882], [6.477, 2.462, 17.582], [2.431, 0.832, 24.761], [8.005, 2.574, 22.947], [7.425, 6.093, 19.965], [-0.006, 7.826, 24.718], [-0.01, 0.831, 24.712], [7.236, 10.1, 19.727], [8.127, 4.461, 19.079], [1.711, 9.46, 19.187], [9.121, 0.825, 23.237], [2.682, 6.434, 14.841], [1.348, 4.234, 13.198], [3.179, 1.5, 16.105], [9.33, 5.052, 13.703], [-0.733, 0.686, 21.115], [4.8, 8.063, 16.09], [8.384, 2.184, 19.413], [0.649, 9.595, 17.661], [4.035, 0.78, 21.183], [8.75, 9.882, 14.687], [0.201, 8.119, 16.666], [7.214, 1.171, 18.516], [9.49, 6.412, 18.644], [3.425, 6.364, 16.226], [0.034, 0.451, 17.187], [2.978, 4.88, 17.077], [0.015, 0.62, 11.702], [8.244, 8.727, 13.747], [-0.395, 6.526, 16.95], [1.883, 2.346, 16.865], [-0.734, 9.186, 18.899], [-0.392, 3.887, 18.675], [4.653, 10.762, 16.562], [4.155, 4.494, 21.207], [5.08, 5.585, 16.025], [4.011, 9.219, 17.068], [7.051, 7.773, 14.543], [0.183, 4.317, 14.54], [4.349, 2.785, 16.188], [9.628, 7.664, 13.34]]}, "run_times": ["melt and quench of 2 cells with the learned potential PET-MAD, 64 runs (174 atoms): 2,580 to 5,944 s each on 4 vCPUs (AMD EPYC, Intel Xeon).", "r²SCAN relaxation, 127 runs (174 atoms): 127 to 1,290 s each on 16 vCPUs (AMD EPYC, Intel Xeon).", "HSE06 single point, 4 runs (174 atoms): 1,443 to 2,003 s each on 16 vCPUs (Intel Xeon)."]}